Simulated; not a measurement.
{"step": "C2H5* → C2H4* + H*", "face": "NiAl(100)", "about": "Part of a network of reactions for the thermal atomic layer deposition of NiAl on itself. The slab was cut from the crystal at rev-vdW-DF2's lattice (a = 2.881 Å), and is 8.6 Å thick, with its lowest 57% of atoms held and Al outermost. In rev-vdW-DF2 its surface energy is 26% above that of the lowest face that was tried, (110), at chemical potentials midway between those of the film's equilibria with its two neighbouring solids. In rev-vdW-DF2's tests of this slab with Cl, CO and an adatom, a finer k-mesh than the energies' moved an energy of adsorption by up to 0.02 eV (1.4%), a wider cell (where the site was the same) by 0.007 eV (0.4%), and more held layers by 0.03 eV (1.9%), where the percentages are of those energies' mean size.", "method": "Plane-wave PAW DFT in our DFT code. rev-vdW-DF2 made the structures and vibrations, from starts that learned potentials proposed, and r²SCAN+rVV10, optB88-vdW and RPBE are single points on those structures. optB88-vdW is close kin to rev-vdW-DF2, so their agreement shows little, and RPBE has no dispersion, so it binds large fragments too weakly. A star marks what is adsorbed. Each fragment is alone in its cell on a clean face, where a film that grows is crowded and rough. Energies are electronic, with no zero-point energy unless they say so. The slab is Al48Ni36, with its lowest 48 atoms held, in a cell of 1.00 nm² by 25 Å, with a dipole correction. Its k-mesh is 2×2 shifted for structures and 3×3 shifted for energies, which are extrapolated from a Gaussian smearing of 0.2 eV. Each energy had a search for lower electronic states. rev-vdW-DF2's also tested for a magnet, and the other methods have spin only where it found one. Wavenumbers are with the slab held still, so by the reduced mass the stretch of a bond to one of its atoms is too low, by up to about half where that atom is much the lighter. Reactants and products are each at their lowest found, and apart, from runs that aren't among those timed here. Atoms count as bonded within 1.22 times the sum of their covalent radii plus 0.1 Å, and hollows of different stacking aren't told apart.", "search": "The learned potential PET-MAD began 18 scans and 40 guesses with the bonds half made, and refined the lowest, which it also tried at 24 other places. Another learned potential climbed from 32 copies of the lowest tops. DFT tried 2 of the lowest paths, and a lower one may exist. Moves between sites and conformers are taken to be faster than the step. One calculator jumped between all these structures, which is the likely cause of any warning on its trajectory's energy.", "known_errors": ["Against 15 barriers of small molecules on Ru, Rh, Ir and NiAl, derived from measurements (three are those of functionals that match molecular beams, one of them RPBE), the mean absolute error was 0.41 eV (46% of the mean size) in rev-vdW-DF2, 0.50 (55%) in r²SCAN+rVV10, 0.35 (39%) in optB88-vdW and 0.16 (18%) in RPBE. On average rev-vdW-DF2 put the 7 from the gas 0.56 eV (77%) too low, the 5 splittings on the surface 0.29 eV (31%) too low and the 3 recombinations 0.28 eV (22%) too high. In rev-vdW-DF2, 29 differences between them of over 0.2 eV (0.87 on average) were 58% off, and 86% had the right sign. So rev-vdW-DF2 missed our pass mark (0.2 eV and 25%, with differences under 50% off and 85% right in sign). RPBE met it. Trends between faces are barely tested. No measured case had a halogen, a precursor or a large ligand, or was on Mo or a silicide.", "A random 162 steps were searched again on PET-MAD alone, about three times as hard and from another seed. In rev-vdW-DF2 its top was over 0.1 eV lower (about 14% of a typical barrier) in 24, and that much higher in 11. Only 10 of the lower ones were converged saddles that lead to the products, and those were at most 0.5 eV lower.", "As a test of the program alone, VASP made r²SCAN+rVV10 single points on the same structures for 1099 steps of smaller fragments without spin. Its barriers differed from our DFT code's by a mean 0.004 eV (0.6% of their mean size), and by at most 0.03."], "outcome": "The top is a saddle that was converged on DFT's forces, with a negative curvature along its mode. DFT relaxations from its two sides gave the structures before and after it. Those could stop at 0.05 eV/Å, so either may be a shelf and no true minimum.", "top_above_the_reactants_eV": {"rev-vdW-DF2": 1.01, "r²SCAN+rVV10": 1.05, "optB88-vdW": 1.07, "RPBE": 1.19, "range": "0.18 eV, 17% of their mean size (0.06 eV without RPBE)"}, "reaction_energy_eV": {"rev-vdW-DF2": -0.39, "r²SCAN+rVV10": -0.39, "optB88-vdW": -0.44, "RPBE": -0.24, "range": "0.20 eV, 55% of their mean size (0.05 eV without RPBE)", "signs": "agree"}, "rates": {"about": "By transition-state theory, at kT/h over the highest in free energy of the top and the two sides, with no tunnelling, diffusion or count of equivalent paths. Where two fragments meet, a constant is per site, and is to be multiplied by both coverages. The adsorbate's atoms vibrate harmonically on a rigid slab, with imaginary modes and those under 50 cm⁻¹ raised to that, which understates the entropy of what is loosely bound.", "°C": [200, 300, 400], "forward": {"rev-vdW-DF2_zero_point_change_to_the_top_eV": -0.19, "rev-vdW-DF2_prefactor_over_the_top_at_300_°C_per_s": "5.3e+11", "log10_rate_constant_per_s": {"rev-vdW-DF2": [2.9, 4.5, 5.6], "r²SCAN+rVV10": [2.6, 4.2, 5.3], "optB88-vdW": [2.3, 4.0, 5.1], "RPBE": [1.1, 3.0, 4.3], "range": [1.8, 1.5, 1.3], "range_without_RPBE": [0.6, 0.5, 0.5]}}, "backward": {"rev-vdW-DF2_zero_point_change_to_the_top_eV": -0.04, "rev-vdW-DF2_prefactor_over_the_top_at_300_°C_per_s": "2.8e+12", "log10_rate_constant_per_s": {"rev-vdW-DF2": [-2.0, 0.6, 2.3], "r²SCAN+rVV10": [-2.4, 0.2, 2.1], "optB88-vdW": [-3.2, -0.5, 1.5], "RPBE": [-2.3, 0.3, 2.1], "range": [1.2, 1.1, 0.8], "range_without_RPBE": [1.2, 1.1, 0.8]}}}, "in_rev-vdW-DF2": {"apart": {"C2H5*": "C to 1 Al", "C2H4*": "C to 1 Al (×2)", "H*": "H to 1 Al"}, "along_the_path": {"before": {"eV_against_the_top_on_the_structures_mesh": -1.03, "parting_C4–H5_Å": 1.11, "bonded": "C to 1 Al"}, "top": {"eV_against_the_top_on_the_structures_mesh": 0.0, "parting_C4–H5_Å": 1.57, "bonded": "C to 1 Al (×2); H to 2 Al"}, "after": {"eV_against_the_top_on_the_structures_mesh": -1.25, "parting_C4–H5_Å": 3.17, "bonded": "C to 1 Al (×2); H to 1 Al"}}, "at_the_top": {"bonds_to_the_slab_Å": {"C1–Al(s)": [2.04], "C4–Al(s)": [2.19], "H5–Al(s)": [1.88, 1.96]}, "own_bonds_Å": {"C1–H2": 1.1, "C1–H3": 1.1, "C1–C4": 1.52, "C4–H6": 1.1, "C4–H7": 1.12}, "bader_charge_e": -1.45, "bader_charges_e": {"C1": -0.61, "H2": -0.02, "H3": 0.01, "C4": -0.44, "H5": -0.41, "H6": 0.03, "H7": -0.0}, "work_function_eV": {"clean": 4.22, "with_it": 4.09}, "largest_move_of_a_slab_atom_Å": 0.14, "wavenumbers_cm-1": "1242i 129 188 221 338 445 547 670 775 905 947 971 1049 1166 1220 1368 1390 2759 2922 2963 2972", "structure_Å": "C1 0.00 0.00 2.06; H2 -0.65 0.80 2.46; H3 0.91 -0.02 2.69; C4 -0.72 -1.33 2.10; H5 -2.05 -0.97 1.34; H6 -1.37 -1.53 2.97; H7 0.00 -2.19 2.05; Al(s) 0.52 0.42 0.13; Al(s) -1.11 -1.93 0.03; Al(s) -3.39 -0.34 0.06"}}, "run_times": ["a search for a fragment's poses with the learned potential PET-MAD (91 atoms): 305 s on 16 vCPUs (Intel Xeon).", "a search for a step's saddles with the learned potential PET-MAD (91 atoms): 803 s on 16 vCPUs (Intel Xeon).", "rev-vdW-DF2 search for a saddle and its ends in our DFT code, with the learned potential PET-MAD choosing the steps (91 atoms): 580 s on 16 vCPUs (Intel Xeon).", "rev-vdW-DF2 relaxation of a slab in our DFT code (84 atoms): 53 s on 16 vCPUs (Intel Xeon).", "rev-vdW-DF2 single point on a slab in our DFT code, with a search for lower electronic states, 3 runs (84 to 91 atoms): 25 to 516 s each on 16 vCPUs (AMD EPYC, Intel Xeon).", "r²SCAN+rVV10 single point on a slab in our DFT code, with a search for lower electronic states, 2 runs (84 to 91 atoms): 203 to 214 s each on 16 vCPUs (Intel Xeon).", "optB88-vdW single point on a slab in our DFT code, with a search for lower electronic states, 2 runs (84 to 91 atoms): 37 to 122 s each on 16 vCPUs (AMD EPYC, Intel Xeon).", "RPBE single point on a slab in our DFT code, with a search for lower electronic states, 2 runs (84 to 91 atoms): 46 to 58 s each on 16 vCPUs (AMD EPYC, Intel Xeon).", "searches for saddles and their ends with a learned potential, and not DFT (91 atoms): 15 s on one shared H100.", "rev-vdW-DF2 force constants of an adsorbate by finite differences in our DFT code, 2 runs (91 atoms): 292 to 339 s each on 16 vCPUs (AMD EPYC)."]}